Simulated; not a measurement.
{"formula": "RbKS", "space_group": "Pnma", "property": "point defect", "of": {"defect": "Ba on K's site"}, "method": {"name": "DD-RSH-CAM supercell at one k-point, with the atoms held where r²SCAN+rVV10 left them after a search in PBEsol, and corrected for its size", "program": "VASP 6.6.1, with our DFT code for the band gap and the permittivities, and pydefect 0.10.1 for the correction", "known_error": "Seventeen donors' levels were 0.19 eV from measured ones on average, but the six deeper than 0.1 eV were 0.4 off and the worst 1.7."}, "notes": ["Charges from +1 to −1 were calculated, in a supercell of 48 atoms whose images lie 12.4 Å apart. There, at one mean-value k-point, away from Γ, VASP relaxed ten defect structures with PBEsol, and then, with r²SCAN+rVV10, the best at each charge that the defect held. A relaxation stops, often at its first step in the second functional, once it is predicted to gain under 4 meV more in the first or 8 meV in the second, and that gain is counted. One that runs out of steps may have up to 50 meV left. The size correction (after Kumagai and Oba) uses a static permittivity of 7.3 to 8.0 by axis.", "Only the nearest neighbours are listed, so longer bonds may be left out.", "A shallow level's depth isn't the hybrid's own, since the model takes its mass and permittivity from the study in r²SCAN.", "The remaining notes are on the crystal's structure and ground state.", "The gap in r²SCAN+rVV10 is typically 20 to 30% too narrow, by our tests."], "caution": "Some of these results are doubtful; see the notes after them.", "structure": {"cell": {"a": 8.135, "b": 4.977, "c": 9.38}, "sites": [["Rb", "4c", 0.0209, 0.25, 0.1821], ["K", "4c", 0.1502, 0.25, 0.576], ["S", "4c", 0.2635, 0.25, 0.8923]], "relaxed_in": "r²SCAN+rVV10", "starting_structure": "a calculated one from the Materials Project"}, "values": {"host_band_gap_eV": 4.72, "stable_charges": [1, 0], "transition_levels": [{"charges": "+1/0", "above_valence_band_eV": 4.65, "below_conduction_band_eV": 0.07, "kind": "shallow donor"}]}, "ground_state": {"method": "r²SCAN+rVV10", "program": "our DFT code", "energy_above_hull_meV_per_atom": 0, "magnetic_order": "none"}, "notes_on_the_results": {"notes": ["VASP then ran DD-RSH-CAM on two of the defect's structures and on the perfect cell, with the atoms held. Those are the states that were stable in r²SCAN or might become so, and the hybrid hasn't tested any other charge. The valence-band top is the perfect cell's highest level, moved by r²SCAN's step from its k-point to the true top, and the gap of 4.7 eV is DD-RSH-CAM's by our DFT code. DD-RSH-CAM's share of exact exchange falls from 100% at short range to 31% at long range, which is the inverse of the crystal's electronic permittivity, and is half way between at 0.4 Å.", "As the Fermi level rises through the gap, the defect's charge goes from +1 to 0. (+1/0) is shallow: no deeper state of its electron was found, and a hydrogen-like model with a calculated band mass of 0.32 free-electron masses binds it by roughly 0.075 eV. No negative state was found to be stable in the gap.", "Counting from the valence-band top, the study from r²SCAN+rVV10's energies, in HSE06's gap of 3.4 eV, has (+1/0) shallow, about 0.075 eV from the conduction-band bottom by a hydrogen-like model.", "At a charge of +1, it has 4 S at 3.04 Å, 4 Rb at 3.79 to 3.91 Å and 2 K at 3.89 Å, where K had 4 S at 3.11 to 3.16 Å, 4 Rb at 3.64 to 3.79 Å and 2 K at 3.77 Å.", "In DD-RSH-CAM some of the charge is in a band at a charge of 0, so that state is left out.", "At a charge of −1 the extra electrons spread widely from each of the search's usual starting structures that settled in PBEsol, whose conduction band lies too low. So four distorted starting structures were relaxed again at a k-point where that band lies 0.79 eV higher. None gave a settled structure with those electrons localised in the gap. A DX centre isn't ruled out.", "These further numbers aren't settled. A state at a charge of 0 isn't counted, since some of the charge is in a band. If it is counted, then by DD-RSH-CAM's own states, at +1 and 0, (+1/0) lies 0.21 eV below the conduction-band bottom. The energy of so spread an electron depends on the cell. At its one k-point, the perfect crystal's lowest empty level lies 0.55 eV above the conduction-band bottom, and the electron gains up to 0.47 eV by exchange with itself.", "The remaining notes are on the crystal's structure and ground state.", "Learned potentials relaxed some other structures of this formula and put them higher, and DFT didn't calculate them, so one may still be lower."]}, "run_times": {"this_property": ["Our DFT code, r²SCAN DFPT permittivity and Born charges with their ground state (12 atoms, 54 k-points, further k-points of its own for the field's response): 13 s on 16 vCPUs (AMD EPYC).", "Our DFT code, RPA@r²SCAN dielectric matrix at one q-point with its ground state (12 atoms, 2 k-points, 1,584 empty bands, 150 eV screening cutoff): 61 s on 16 vCPUs (Intel Xeon).", "Our DFT code, DD-RSH-CAM single point (12 atoms, 45 k-points): 78 s on 16 vCPUs (AMD EPYC).", "Our DFT code, r²SCAN single point, 2 runs (12 atoms): 12 s (24 k-points) and 26 s (108 k-points) on 4 vCPUs (AMD EPYC).", "Our DFT code, r²SCAN single point with band energies (12 atoms, 24 k-points, bands at 54 k-points): 8 s on 16 vCPUs (AMD EPYC).", "Our DFT code, r²SCAN single point with band energies (12 atoms, 24 k-points, bands at 4 k-points): 13 s on 4 vCPUs (AMD EPYC).", "Our DFT code, HSE06 single point (12 atoms, 45 k-points): 69 s on 16 vCPUs (AMD EPYC).", "Our DFT code, r²SCAN single point with band energies (12 atoms, 54 k-points, bands at 4 k-points): 10 s on 4 vCPUs (AMD EPYC).", "Our DFT code, r²SCAN DFPT Γ-point phonons, permittivity and Born charges with their ground state (12 atoms, 54 k-points, further k-points of its own for the field's response): 37 s on 16 vCPUs (AMD EPYC).", "pydefect, finite-size charge corrections, 10 runs: 2 to 3 s each on 4 vCPUs (AMD EPYC), summing to 26 s.", "Its runs, timed or not, include those on the perfect crystal, and the semilocal search for the defect's structures."]}}